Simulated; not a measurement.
{"formula": "SrPtAu", "space_group": "Imma", "property": "relaxed structure and formation energy", "method": {"name": "r²SCAN", "program": "our DFT code", "known_error": "On alloys and other crystals with few anions or none in our tests, it missed measured formation enthalpies by 0.05 eV per atom and volumes by 1.5% on average. Its competing phases and elements may have used any of our builds. Put on one zero, their energies agreed within 0.13 meV per atom in nine of ten, but about one magnetic run in fifty ended in another state."}, "notes": ["A learned potential took the relaxation's first steps, and DFT finished it. No distortion of lower symmetry was looked for, except any that an order of spins or orbitals brings, so the crystal may be unstable against one.", "The values with spin–orbit coupling rest on a further run, with no atom moved. All the others leave it out. In our tests on six compounds, our DFT code and VASP differed by 0.01 eV per atom on average in the coupling's effect on the formation energy.", "The hull is built from a list of measured and predicted phases of these elements, in the same method. Most of those were relaxed by a learned potential and then loosely by DFT, which in a few left the potential's cell as it was.", "In our tests the cohesive energies of 22 transition metals missed by 0.4 eV per atom on average, and a compound carries its elements' errors in proportion.", "The states at the Fermi level are averaged over about 0.1 eV.", "The formation energy is relative to fcc Sr (ferromagnetic in r²SCAN, unlike the real metal; the moments lower that metal by about 8 meV per Sr atom), fcc Pt and fcc Au.", "Our list of phases has no other structure of this formula, so none was compared."], "structure": {"cell": {"a": 5.622, "b": 5.69, "c": 7.926}, "sites": [["Sr", "4e", 0, 0.25, 0.6286], ["Pt", "4a", 0, 0, 0], ["Au", "4c", 0.25, 0.25, 0.25]], "relaxed_in": "r²SCAN", "before_relaxation": {"source": "a calculated one from the Alexandria database", "space_group": "Imma", "cell": {"a": 5.71, "b": 5.734, "c": 7.975}, "sites": [["Sr", "4e", 0, 0.25, 0.6293], ["Pt", "4a", 0, 0, 0], ["Au", "4c", 0.25, 0.25, 0.25]]}}, "values": {"formation_energy_eV_per_atom": -0.801, "energy_above_hull_meV_per_atom": 68, "cohesive_energy_eV_per_atom": 4.43, "band_gap_eV": 0.0, "states_at_fermi_level_per_eV_per_atom": 0.24, "unenhanced_sommerfeld_coefficient_mJ_per_K2_per_mol_of_atoms": 0.58, "density_g_per_cm3": 12.57, "volume_Å3_per_atom": 21.13, "magnetic_order": "none", "formation_energy_with_spin_orbit_eV_per_atom": -0.788, "band_gap_with_spin_orbit_eV": 0.0, "states_at_fermi_level_with_spin_orbit_per_eV_per_atom": 0.22, "dimensions_of_bonding": 3, "is_polar": false, "nearest_neighbours_Å": {"Au–Au": 2.81, "Pt–Au": 2.82, "Sr–Pt": 3.27}, "neighbours": {"Sr": "6 Pt (2 at 3.27 and 4 at 3.31 Å), 6 Au (2 at 3.31 and 4 at 3.32 Å) and 4 Sr (2 at 3.41 and 2 at 3.50 Å)", "Pt": "4 Au at 2.82 Å, 2 Pt at 2.85 Å and 6 Sr (2 at 3.27 and 4 at 3.31 Å) [icosahedron]", "Au": "2 Au at 2.81 Å, 4 Pt at 2.82 Å and 6 Sr (2 at 3.31 and 4 at 3.32 Å) [icosahedron]"}, "lowest_mixture_of_other_formulas": [{"formula": "SrAu2", "space_group": "Imma", "share_of_atoms": 0.5, "formation_energy_eV_per_atom": -0.793, "structure_is_from": "the Materials Project"}, {"formula": "SrPt2", "space_group": "Fd-3m", "share_of_atoms": 0.5, "formation_energy_eV_per_atom": -0.946, "structure_is_from": "the Materials Project"}], "energy_above_that_mixture_meV_per_atom": 68}, "notes_on_the_results": {"notes": ["No lower state came from starting with parallel spins.", "Its electrons could fill whole bands, but these overlap the next by at least 1.09 eV."]}, "run_times": {"relaxation_and_ground_state": ["The learned potential PET-MAD, first guess at the structure, which DFT may not use (6 atoms): 13 s on 4 vCPUs (Intel Xeon).", "Our DFT code, r²SCAN single point, 5 runs (6 atoms): from 9 s (4×4×4 k-mesh, spin-polarised) to 16 s (9×9×9 k-mesh) on 4 vCPUs (AMD EPYC), summing to 58 s.", "Our DFT code, r²SCAN relaxation (6 atoms, 300 k-points, 5 steps): 17 s on 4 vCPUs (AMD EPYC).", "Our DFT code, r²SCAN single point with band energies (6 atoms, 7×7×7 k-mesh, bands at 280 k-points): 7 s on 16 vCPUs (AMD EPYC).", "Our DFT code, r²SCAN single point with density of states (6 atoms, 5×5×5 k-mesh, 10×10×10 k-mesh for the density of states): 20 s on 4 vCPUs (AMD EPYC).", "Our DFT code, r²SCAN+SOC single point with density of states (6 atoms, 5×5×5 k-mesh, 10×10×10 k-mesh for the density of states): 17 s on 16 vCPUs (AMD EPYC).", "Together these used 14 vCPU-minutes."]}}